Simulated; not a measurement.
{"formula": "Ba6PdSe5", "space_group": "C2/m", "property": "relaxed structure and formation energy", "method": {"name": "r²SCAN+rVV10", "program": "dft", "known_error": "On compounds with a large volume per atom in our tests, it missed measured formation enthalpies by 0.06 eV per atom and volumes by 1.7% on average. Its competing phases and elements may have used any of our builds. Put on one zero, their energies agreed within 0.13 meV per atom in nine of ten, but about one magnetic run in fifty ended in another state."}, "notes": ["A learned potential took the relaxation's first steps, and DFT finished it. No distortion of lower symmetry was looked for, except any that an order of spins or orbitals brings, so the crystal may be unstable against one.", "The hull is built from a list of measured and predicted phases of these elements, in the same method. Most of those were relaxed by a learned potential and then loosely by DFT, which in a few left the potential's cell as it was.", "In our tests the cohesive energies of 22 transition metals missed by 0.4 eV per atom on average, and a compound carries its elements' errors in proportion.", "A label such as Ba1 counts that element's sites, in the structure's order.", "The formation energy is relative to bcc Ba, fcc Pd (ferromagnetic in r²SCAN+rVV10, unlike the real metal; the moments lower that metal by about 10 meV per Pd atom) and trigonal Se.", "Our list of phases has no other structure of this formula, so none was compared.", "The gap in r²SCAN+rVV10 is typically 20 to 30% too narrow, by our tests."], "values": {"formation_energy_eV_per_atom": -2.049, "energy_above_hull_meV_per_atom": 41, "cohesive_energy_eV_per_atom": 4.66, "band_gap_eV": 1.91, "gap_is_direct": false, "least_direct_gap_eV": 2.01, "density_g_per_cm3": 5.14, "volume_Å3_per_atom": 35.71, "magnetic_order": "none", "dimensions_of_bonding": 3, "is_polar": false, "nearest_neighbours_Å": {"Ba–Pd": 3.27, "Ba–Se": 3.29}, "neighbours": {"Ba1": "1 Pd at 3.27 Å and 5 Se (2 at 3.29, 2 at 3.30 and 1 at 3.32 Å)", "Ba2": "1 Pd at 3.27 Å and 5 Se (2 at 3.29, 2 at 3.30 and 1 at 3.31 Å)", "Pd": "6 Ba at 3.27 Å [octahedron]", "Se1": "6 Ba (4 at 3.29 and 2 at 3.32 Å)", "Se2": "6 Ba (2 at 3.29 and 4 at 3.30 Å)", "Se3": "6 Ba (2 at 3.29, 2 at 3.30 and 2 at 3.31 Å)"}, "lowest_mixture_of_other_formulas": [{"formula": "BaSe", "space_group": "Fm-3m", "share_of_atoms": 0.833, "formation_energy_eV_per_atom": -2.395, "structure_is_from": "the Materials Project"}, {"formula": "BaPd", "space_group": "P6_3/mmc", "share_of_atoms": 0.167, "formation_energy_eV_per_atom": -0.565, "structure_is_from": "the Materials Project"}], "energy_above_that_mixture_meV_per_atom": 41}, "structure": {"cell": {"a": 8.066, "b": 13.97, "c": 8.066, "beta": 109.47}, "sites": [["Ba", "4i", 0.2478, 0, 0.7514], ["Ba", "8j", 0.2482, 0.1654, 0.2485], ["Pd", "2a", 0, 0, 0], ["Se", "2d", 0, 0.5, 0.5], ["Se", "4g", 0, 0.3335, 0], ["Se", "4h", 0, 0.1678, 0.5]], "relaxed_in": "r²SCAN+rVV10", "before_relaxation": {"source": "a calculated one from the Alexandria database", "space_group": "C2/m", "cell": {"a": 8.175, "b": 14.16, "c": 8.173, "beta": 109.47}, "sites": [["Ba", "4i", 0.2492, 0, 0.7505], ["Ba", "8j", 0.2493, 0.1662, 0.2492], ["Pd", "2a", 0, 0, 0], ["Se", "2d", 0, 0.5, 0.5], ["Se", "4g", 0, 0.3335, 0], ["Se", "4h", 0, 0.1673, 0.5]]}}, "notes_on_the_results": {"notes": ["Through its 5 Se, each Ba shares edges with 8 Ba, and corners with 9 Ba (Ba–Se–Ba 89 to 180°). That count leaves out Pd.", "The relaxed crystal is itself among the listed phases, one from Alexandria.", "No moments survive from a start with parallel spins.", "The band gap is indirect, from the zone-boundary point k = (0, 0, 0.5) to the zone-boundary point k = (0, 1, 0). The least direct gap lies at a point near k = (0.09, 1, −0.08). Here k is in the reciprocal axes of the conventional cell."]}, "run_times": {"relaxation_and_ground_state": ["The learned potential PET-MAD, first guess at the structure, which DFT may not use (12 atoms): 13 s on 4 vCPUs (Intel Xeon).", "r²SCAN+rVV10 single point (12 atoms, 3×3×3 k-mesh, spin-polarised): 17 s on 4 vCPUs (AMD EPYC).", "r²SCAN+rVV10 relaxation, 2 runs (12 atoms): 9 s (3×3×3 k-mesh, 4 steps) and 14 s (96 k-points, 2 steps) on 16 vCPUs (AMD EPYC).", "r²SCAN+rVV10 single point with band energies, 3 runs (12 atoms, 3×3×3 k-mesh): from 8 s (bands at 34 k-points) to 14 s (bands at 76 k-points) on 16 vCPUs (AMD EPYC), summing to 34 s.", "Together these used 17 vCPU-minutes."]}}